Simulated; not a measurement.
{"property": "binding of a point defect to a dislocation", "host": "Ge", "host_structure": "diamond-cubic", "dislocation": "Lomer edge dislocation", "burgers_vector": "1/2⟨110⟩, 4.02 Å long", "line": "⟨110⟩", "glide_plane": "{001}", "form": "5/7 ring (rings as seen along the line)", "defect": "P in place of Ge", "series": ["Substitutes for Ge, and its vacancy, at the Lomer edge dislocation in Ge, by defect", "P in place of Ge at the dislocations of Ge, by dislocation", "Substitutional P at the Lomer edge dislocation in diamond-cubic elements, by host"], "definition": "The defect's energy in the perfect crystal less that at its best place found at the core, each over the same cell without it, so that a positive value means attraction. The defect is defined by the atoms added and removed, and may take any shape. The main value has the Fermi level 12% of the way up each method's own gap, which is about as near to the middle as the clean cores stay neutral in HSE06, and on each side the charge that HSE06 makes stable there, among those found. The cores' own bands keep their filling.", "cell": "A periodic cell of 560 atoms, 16.1 Å long along the line, has two straight dislocations of opposite sign. Each lies 20 Å from the nearest other, and the cell was strained to cancel its mean stress, except along the line. One dislocation takes the defect.", "method": "Plane-wave PAW DFT in our DFT code, at 0 K, with no vibrations or spin–orbit coupling. Every run has a cutoff of 330 eV (the middle of its fade, and below the program's default for many elements), with our DFT code's larger frozen core for Ge, and Gaussian smearing of 0.01 eV. r²SCAN relaxed the structures, at its own lattice. The values in HSE06 and a dielectric-dependent r²SCAN hybrid (5.6% exact exchange, which is 1/ε∞ in r²SCAN) are single points on those. Each supercell's energy follows our DFT code's search for lower electronic states, magnetic ones included. The reference is a perfect supercell of 576 atoms with the same length along the line. Forces are under 0.02 eV/Å, at the k-point (¼, ¼, ¼). Charged cells have Kumagai and Oba's correction, with r²SCAN's static permittivity (a mean of 17.7), and the two cells are aligned by the potential at the atoms farthest from the cores. A charge counts only where our own test finds its carriers bound to the defect, and not spread through the cell or along a core. A carrier that only a hybrid's own relaxation would trap is missed.", "search": "At the core the learned potential PET-MAD made 60 relaxations, from unlike sites and from random leaps. At each charge of the main search another learned potential relaxed 40 starts. DFT relaxed 11 structures: the lowest of those and some sites picked for their strain or bonding, and at other charges its own lowest and some with a bond opened. The perfect crystal was searched likewise, with 5 in DFT.", "known_errors": "This kind of calculation missed its small check against measurements. In Si, r²SCAN binds neutral O 44% and neutral B 90% more strongly than measured, and neutral Au 53% more weakly, though measurements average over sites. A weaker check of sites, mostly against images of nitride alloys, passed with 9 of 10: in eight cases in GaN, AlN and diamond (four from one experiment) r²SCAN puts the solute on the observed side of the core, as its size alone would, and in GaN it picks the dislocation that gathers more Al, but not the one that gathers more Mg. Binding energies in other hosts, and the charge levels, are unchecked. In 15 repeats, a cell with 1.8 times the atoms changed r²SCAN's binding by 0.025 eV (3%) on average, and by up to 0.08 eV (20%) for a charged dopant in GaAs. In 5, a longer line changed it by 0.016 eV (1%) on average. In 29 random cases, two searches from different seeds, one twice as wide and neither with exchanges of atoms, gave main values within 0.05 eV in 25. For a vacancy and an interstitial in SiC they differed by 0.6 and 0.7 eV (19 and 66%). In 6 cases the energy at some charge differed by over 0.1 eV, so the other charges and the levels are less sure. On 67 bindings in 14 semiconductors, r²SCAN in VASP differed by 0.024 eV (2%) on average, and at most by 0.18 eV (43%), for Cu in InP. That leaves out five in which VASP ended in another spin state, and those in which it gave no value. In 58 tests of r²SCAN, PBEsol and RPBE on small cells, these settings gave forces within 0.5% of those at 600 eV with the default cores.", "doubts": ["Some of these results are doubtful; see the notes after them."], "charge": {"at_the_core": 1, "in_the_perfect_crystal": 1}, "binding_energy_eV": {"r²SCAN": 0.76, "HSE06": 0.8, "dielectric-dependent r²SCAN hybrid": 0.77}, "agreement": "All find attraction. They span 0.04 eV, or 5% of their mean size.", "by_charge": {"+1": {"r²SCAN at the core": "4 Ge at 2.32–2.36 Å, 0.0 μB", "r²SCAN in the perfect crystal": "4 Ge at 2.43 Å, 0.0 μB", "binding_eV": {"r²SCAN": 0.76, "HSE06": 0.8}}, "0": {"r²SCAN at the core": "4 Ge at 2.45–2.99 Å, 1.0 μB, but not stable while the clean core is neutral, so the core itself may hold these carriers", "r²SCAN in the perfect crystal": "leaves electrons in a band"}, "−1": {"r²SCAN at the core": "4 Ge at 2.44–2.99 Å, 0.0 μB, but not stable while the clean core is neutral, so the core itself may hold these carriers", "r²SCAN in the perfect crystal": "3 Ge at 2.34 Å, 0.0 μB, and metastable, as freeing carriers to a band gains 1.23 eV"}}, "charge_levels": {"about": "Transitions between the charges that count, in eV above the perfect crystal's valence edge, so with no shallow, hydrogen-like ones. HSE06 has only the charges that r²SCAN makes stable in or near its gap, at the core or in the crystal. The core's are given only within the window in which the clean core stays neutral, as judged by the clean array's bands and by opening a bond to trap two carriers.", "HSE06": {"crystal's_gap": 0.77, "in_the_perfect_crystal": "none found", "window": [0.05, 0.14], "at_the_core": "none found", "binding_eV_with_the_Fermi_level_at_the_window's_ends": [0.8, 0.8]}}, "by_place": {"about": "r²SCAN's binding at each unlike place that it relaxed, with the charge +1 there and in the perfect crystal. ", "columns": ["x from the core's middle (Å)", "y", "the clean site's volume (% over the crystal's)", "nearest atoms", "binding (eV)"], "rows": [[0.0, 4.5, -10.7, "4 Ge at 2.32–2.36 Å", 0.76], [1.7, 3.0, -6.7, "4 Ge at 2.31–2.41 Å", 0.56], [-1.2, 1.7, 2.8, "4 Ge at 2.39–2.48 Å", 0.26], [10.1, -7.6, 0.1, "4 Ge at 2.39–2.45 Å", 0.0, "between the dislocations"], [0.0, -2.9, 22.3, "4 Ge at 2.46–2.74 Å", -0.51]]}, "structures_in_r²SCAN": {"about": "Of the main states. Atoms are given in Å from the guest, with z along the line, and at the core y normal to {001}. The crystal's nearest neighbours are 2.46 Å apart. A Löwdin charge depends on its basis, and suits only a comparison of the two places.", "clean_core": {"period_ang": 4.02, "in_8.03_ang_of_line": {"rings_of_3_4_5_or_7_atoms": {"5": 4, "7": 4}, "atoms_without_their_four_usual_neighbours": {}}, "shortest_and_longest_bonds_ang": {"Ge–Ge": [2.37, 2.69]}, "least_and_greatest_bond_angle_deg": [97, 129]}, "at_the_core": {"ang_from_the_core's_middle": 4.5, "side": "the extra half-plane's (compressed)", "clean_site's_Voronoi_volume_percent_over_the_crystal's": -10.7, "clean_site's_neighbours": {"Ge": 4}, "electron's_potential_energy_at_the_clean_site_over_the_far_atoms'_eV": 0.43, "nearest_atoms": "4 Ge at 2.32–2.36 Å", "ang_off_its_site": 0.01, "host_atoms_that_moved_over_0.3_bonds": 0, "Lowdin_charge_e": 0.1, "moment_added_to_the_cell_muB": 0.0, "charge_correction_eV": 0.04, "atoms": ["P 0.00 0.00 0.00", "Ge 1.75 -1.53 0.00", "Ge -1.75 -1.53 0.00", "Ge 0.00 1.29 1.97", "Ge 0.00 1.30 -1.97", "Ge 1.24 -2.84 -2.01", "Ge -1.24 -2.84 -2.02", "Ge -1.24 -2.84 2.02", "Ge 1.24 -2.84 2.02", "Ge 3.77 -0.23 0.00", "Ge -3.77 -0.23 0.00", "Ge -2.01 2.60 -1.98", "Ge 2.01 2.60 1.98", "Ge 2.01 2.60 -1.98", "Ge -2.01 2.60 1.99", "Ge 0.00 0.00 -4.00", "Ge 0.00 0.00 4.00"]}, "in_the_perfect_crystal": {"nearest_atoms": "4 Ge at 2.43 Å", "ang_off_its_site": 0.0, "host_atoms_that_moved_over_0.3_bonds": 0, "Lowdin_charge_e": 0.07, "moment_added_to_the_cell_muB": 0.0, "charge_correction_eV": 0.04, "atoms": ["P 0.00 0.00 0.00", "Ge 0.00 2.43 0.00", "Ge -2.29 -0.81 0.00", "Ge 1.15 -0.81 -1.99", "Ge 1.15 -0.81 1.99", "Ge 1.15 -3.28 -1.99", "Ge 2.33 3.26 0.00", "Ge 3.48 0.01 -1.99", "Ge 1.15 -3.28 1.99", "Ge 3.48 0.01 1.99", "Ge -1.17 3.26 2.02", "Ge -1.17 3.26 -2.02", "Ge -3.46 0.01 -2.02", "Ge -3.46 0.01 2.02", "Ge -2.29 -3.28 0.00", "Ge -0.02 0.01 -4.01", "Ge -0.02 0.01 4.01"]}}, "notes_on_the_results": {"doubts": ["In r²SCAN the clean cell would itself take up charge at that Fermi level, so the neutral line isn't the true reference there.", "Our DFT code warned of gap_may_close in HSE06 and the dielectric-dependent r²SCAN hybrid.", "So whatever happens over about 5 Å from a core may owe more to the cell than to a lone dislocation."]}, "run_times": ["r²SCAN relaxation of the host alone in the dipole's cell, with a search for lower electronic states, in our DFT code (560 atoms): 370 s on 32 vCPUs (AMD EPYC).", "a search of a defect's sites and shapes, with the learned potential PET-MAD, 2 runs (560 to 576 atoms): 132 to 300 s each on 16 vCPUs (AMD EPYC, Intel Xeon).", "r²SCAN relaxation of the defect in the dipole's cell, with a search for lower electronic states, in our DFT code, 11 runs (560 atoms): 352 to 1,535 s each on 32 vCPUs (AMD EPYC).", "relaxations with a learned potential, and not DFT, 6 runs (560 to 576 atoms): 3 to 8 s each on one shared H100.", "HSE06 single point of the defect in the dipole's cell, with a search for lower electronic states, in our DFT code (560 atoms): 47 s on one H100.", "HSE06 single point of the host alone in the dipole's cell, with a search for lower electronic states, in our DFT code (560 atoms): 45 s on one H200.", "HSE06 single point of the defect in the dipole's cell, with a search for lower electronic states, in our DFT code (560 atoms): 52 s on one H200.", "r²SCAN relaxation of carriers that the clean core traps, in the dipole's cell, with a search for lower electronic states, in our DFT code, 2 runs (560 atoms): 383 to 656 s each on 32 vCPUs (AMD EPYC).", "dielectric-dependent r²SCAN hybrid single point of the defect in the dipole's cell, with a search for lower electronic states, in our DFT code (560 atoms): 62 s on one H100.", "dielectric-dependent r²SCAN hybrid single point of the host alone in the dipole's cell, with a search for lower electronic states, in our DFT code (560 atoms): 55 s on one H200.", "r²SCAN relaxation of the host alone in the perfect supercell, with a search for lower electronic states, in our DFT code (576 atoms): 359 s on 32 vCPUs (AMD EPYC).", "r²SCAN relaxation of the defect in the perfect supercell, with a search for lower electronic states, in our DFT code, 5 runs (576 atoms): 346 to 1,069 s each on 32 vCPUs (AMD EPYC).", "HSE06 single point of the defect in the perfect supercell, with a search for lower electronic states, in our DFT code (576 atoms): 54 s on one H100.", "HSE06 single point of the host alone in the perfect supercell, with a search for lower electronic states, in our DFT code (576 atoms): 46 s on one H200.", "dielectric-dependent r²SCAN hybrid single point of the defect in the perfect supercell, with a search for lower electronic states, in our DFT code (576 atoms): 58 s on one H200.", "dielectric-dependent r²SCAN hybrid single point of the host alone in the perfect supercell, with a search for lower electronic states, in our DFT code (576 atoms): 62 s on one H200."]}